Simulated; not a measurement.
{"formula": "La2Ag3ZnAl4", "space_group": "P-4m2", "property": "relaxed structure and formation energy", "method": {"name": "r²SCAN", "program": "dft", "known_error": "On alloys and other crystals with few anions or none in our tests, it missed measured formation enthalpies by 0.05 eV per atom and volumes by 1.5% on average. Its competing phases and elements may have used any of our builds. Put on one zero, their energies agreed within 0.13 meV per atom in nine of ten, but about one magnetic run in fifty ended in another state."}, "notes": ["A learned potential took the relaxation's first steps, and DFT finished it. No distortion of lower symmetry was looked for, except any that an order of spins or orbitals brings, so the crystal may be unstable against one.", "The hull is built from a list of measured and predicted phases of these elements, in the same method. Most of those were relaxed by a learned potential and then loosely by DFT, which in a few left the potential's cell as it was.", "In our tests the cohesive energies of 22 transition metals missed by 0.4 eV per atom on average, and a compound carries its elements' errors in proportion.", "The states at the Fermi level are averaged over about 0.1 eV.", "A label such as Ag1 counts that element's sites, in the structure's order.", "The formation energy is relative to double hcp La, fcc Ag, hcp Zn and fcc Al.", "Our list of phases has no other structure of this formula, so none was compared."], "structure": {"cell": {"a": 4.421, "c": 10.776}, "sites": [["La", "2g", 0, 0.5, 0.2458], ["Ag", "1a", 0, 0, 0], ["Ag", "2g", 0, 0.5, 0.6316], ["Zn", "1b", 0.5, 0.5, 0], ["Al", "1c", 0.5, 0.5, 0.5], ["Al", "1d", 0, 0, 0.5], ["Al", "2g", 0, 0.5, 0.8701]], "relaxed_in": "r²SCAN", "before_relaxation": {"source": "a calculated one from the Alexandria database", "space_group": "P-4m2", "cell": {"a": 4.457, "c": 10.738}, "sites": [["La", "2g", 0, 0.5, 0.2448], ["Ag", "1a", 0, 0, 0], ["Ag", "2g", 0, 0.5, 0.6306], ["Zn", "1b", 0.5, 0.5, 0], ["Al", "1c", 0.5, 0.5, 0.5], ["Al", "1d", 0, 0, 0.5], ["Al", "2g", 0, 0.5, 0.8694]]}}, "values": {"formation_energy_eV_per_atom": -0.403, "energy_above_hull_meV_per_atom": 26, "cohesive_energy_eV_per_atom": 3.63, "band_gap_eV": 0.0, "states_at_fermi_level_per_eV_per_atom": 0.5, "unenhanced_sommerfeld_coefficient_mJ_per_K2_per_mol_of_atoms": 1.18, "density_g_per_cm3": 6.11, "volume_Å3_per_atom": 21.06, "magnetic_order": "none", "dimensions_of_bonding": 3, "is_polar": false, "nearest_neighbours_Å": {"Ag–Al": 2.57, "Zn–Al": 2.62, "La–Al": 3.37}, "neighbours": {"La": "8 Al (4 at 3.37 and 4 at 3.52 Å), 6 Ag (4 at 3.39 and 2 at 3.45 Å) and 2 Zn at 3.45 Å", "Ag1": "4 Al at 2.62 Å, 4 Zn at 3.13 Å and 4 La at 3.45 Å [distorted cuboctahedron]", "Ag2": "5 Al (1 at 2.57 and 4 at 2.63 Å) and 4 La at 3.39 Å", "Zn": "4 Al at 2.62 Å, 4 Ag at 3.13 Å and 4 La at 3.45 Å [distorted cuboctahedron]", "Al1 and Al2": "4 Ag at 2.63 Å, 4 Al at 3.13 Å and 4 La at 3.52 Å [distorted cuboctahedron]", "Al3": "3 Ag (1 at 2.57 and 2 at 2.62 Å), 2 Zn at 2.62 Å and 4 La at 3.37 Å"}, "lowest_mixture_of_other_formulas": [{"formula": "La2Ag5Al5", "space_group": "Pmmm", "share_of_atoms": 0.6, "formation_energy_eV_per_atom": -0.394, "structure_is_from": "Alexandria"}, {"formula": "LaZn2Al2", "space_group": "I4/mmm", "share_of_atoms": 0.25, "formation_energy_eV_per_atom": -0.507, "structure_is_from": "the Materials Project"}, {"formula": "LaAgAl", "space_group": "Imm2", "share_of_atoms": 0.15, "formation_energy_eV_per_atom": -0.439, "structure_is_by_analogy": true}], "energy_above_that_mixture_meV_per_atom": 26}, "notes_on_the_results": {"notes": ["No lower state came from starting with parallel or opposed spins."]}, "run_times": {"relaxation_and_ground_state": ["The learned potential PET-MAD, first guess at the structure, which DFT may not use (10 atoms): 14 s on 4 vCPUs (AMD EPYC).", "r²SCAN single point, 9 runs: from 10 s (10 atoms, 144 k-points, light settings) to 58 s (20 atoms, 72 k-points, spin-polarised, light settings) on 4 vCPUs (AMD EPYC), summing to 4.3 min.", "r²SCAN single point, 2 runs (20 atoms, 72 k-points, spin-polarised, light settings): 17 to 23 s each on 16 vCPUs (AMD EPYC).", "r²SCAN relaxation (10 atoms, 196 k-points, 5 steps): 12 s on 16 vCPUs (AMD EPYC).", "r²SCAN single point with band energies (10 atoms, 256 k-points, bands at 121 k-points): 13 s on 16 vCPUs (AMD EPYC).", "Together these used 35 vCPU-minutes."]}}